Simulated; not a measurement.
{"formula": "KFe2PdCl8", "space_group": "C2/m", "property": "refractive index and optical absorption", "method": {"name": "r²SCAN+U+rVV10 by independent particles, moved to HSE06's gap, without excitons, local fields, phonons or spin–orbit coupling", "program": "dft", "known_error": "We have no test on magnets, and in our tests on 54 other crystals with direct gaps over 1.2 eV, it missed the refractive index measured below the gap by 3% on average."}, "notes": ["In a magnet one shift for all transitions is crude, and those within an ion's own shell, which colour many such crystals, are missing.", "The onsets share the error of HSE06's gap. In our tests on 44 magnetic insulators of 3d metals, HSE06 missed the measured gap, mostly an edge of absorption, by 0.7 eV on average, and was usually too wide.", "The remaining notes are on the crystal's structure and ground state.", "r²SCAN+U+rVV10 can choose the wrong magnetic order, or give one to a crystal that really has none."], "caution": "The crystal's structure or ground state is in some doubt; see the notes after the results.", "values": {"refractive_index_at_long_wavelengths": 2.06, "electronic_permittivity": 4.26, "refractive_index_at_589_nm": 1.48, "refractive_index_at_589_nm_by_polarisation": {"along b": 0.2, "at 4° from c": 1.99, "nearly perpendicular to the bc plane": 2.25}, "birefringence_at_long_wavelengths": 0.378, "birefringence_at_589_nm": 2.051, "abbe_number": null, "onset_of_direct_absorption_at_1_per_μm_eV": 1.7, "onset_above_band_gap_eV": 0.04, "onset_of_direct_absorption_at_10_per_μm_eV": 1.74, "direct_absorption_at_589_nm_per_μm": 15, "efficiency_of_an_ideal_solar_cell_0.5_μm_thick_by_direct_absorption_percent": 27.9}, "structure": {"cell": {"a": 12.666, "b": 6.679, "c": 7.989, "beta": 111.27}, "sites": [["K", "2a", 0, 0, 0], ["Fe", "4i", 0.1935, 0, 0.6619], ["Pd", "2d", 0, 0.5, 0.5], ["Cl", "4i", 0.1841, 0, 0.3828], ["Cl", "4i", 0.3699, 0, 0.8464], ["Cl", "8j", 0.0983, 0.2543, 0.7262]], "relaxed_in": "r²SCAN+U+rVV10 (U = 2.5 eV on Fe)", "starting_structure": "a calculated one from the Alexandria database"}, "ground_state": {"method": "r²SCAN+U+rVV10", "program": "dft", "energy_above_hull_meV_per_atom": 102, "magnetic_order": "antiferromagnetic"}, "notes_on_the_results": {"notes": ["Every transition is moved up by 0.70 eV, which makes the least direct gap 1.70 eV, as in HSE06. The band gap in HSE06 is 1.66 eV, and without phonons nothing is absorbed between the two.", "The transition across r²SCAN+U+rVV10's least direct gap is weak: its Kane energy 2|p|²/m is 0.10 eV, as a mean over polarisations. No transition at that point up to 3.0 eV higher has a mean Kane energy of 1 eV. But absorption is strong just above that gap, so the transition across the least direct gap doesn't describe the edge.", "Some polarisation reaches 1 per μm at 1.70 eV, and at 2.23 eV all of them do, a spread of 0.52 eV. The first polarisation lies nearly perpendicular to the bc plane and the last along c, 87° apart.", "Up to 9 eV, the mean ε₂, smoothed by 0.1 eV, has 6 peaks, of which the lowest in energy and the most prominent are 5.8 at 1.9 eV, 3.3 at 4.2 eV, 2.2 at 5.9 eV and 1.7 at 7.7 eV.", "Light of 589 nm lies above the direct gap, so the index there is the real part of a complex one, which we haven't tested and which can change fast with the wavelength. The mean index doesn't rise from 656 nm to 486, where it is 3.04 and 1.96, so it has no Abbe number.", "The mean indices, the absorption, its onsets and the efficiency are from n and k averaged over the three principal polarisations, whose permittivities are the eigenvalues of the complex tensor. The electronic permittivity is the mean of those eigenvalues in the static limit, and so needn't be the mean index squared. At 589 nm the three polarisations have indices of 0.20, 1.99 and 2.25, and coefficients 4πk/λ of 33, 0.32 and 11 per μm. The onsets that are given for single polarisations are for linear ones, which needn't be these. Where the polarisations differ much, a real film or powder can be far from their mean, depending on its grains' size and orientation. For the first polarisation, ε₁ is negative, and a flat face would reflect 79% of the light, so the coefficient says how fast light dies away inside the crystal, and not how much of a beam is absorbed. Strong transitions at lower photon energies push at least one polarisation's ε₁ near or below zero there. Local fields and those transitions' lifetimes would move and weaken that resonance, so the values at this wavelength are only rough.", "Sunlight (AM1.5G) offers 23.7 mA/cm² above the band gap of 1.66 eV, of which a film 500 nm thick on a mirror, with no reflection at its front, absorbs 22.3. With only the radiative loss of a perfect absorber with that gap, a film's efficiency would be 27.9%.", "The remaining notes are on the crystal's structure and ground state.", "The crystal has moments on Pd, which has no U, and in our tests on such compounds the gap in r²SCAN+U+rVV10 was typically a third of HSE06's."]}, "run_times": {"this_property": ["HSE06 single point with band energies (24 atoms, 12 k-points, bands at 4 k-points, spin-polarised): 2.8 min on 16 vCPUs (Intel Xeon).", "r²SCAN+U+rVV10 single point with independent-particle optics (24 atoms, 72 k-points, 36-point k-mesh for the optics, 258 bands, k·p interpolation between the k-points, spin-polarised): 3.8 min on 16 vCPUs (Intel Xeon).", "r²SCAN+U+rVV10 single point with independent-particle optics (24 atoms, 72 k-points, 1 k-point for the optics, 67 empty bands, spin-polarised): 3.0 min on 16 vCPUs (Intel Xeon).", "Together these used 2.6 vCPU-hours."]}}